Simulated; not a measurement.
{"formula": "Sr4PdAu", "space_group": "C2/c", "property": "Mössbauer parameters", "of": {"nucleus": "197Au"}, "method": {"name": "r²SCAN+rVV10", "program": "dft", "known_error": "Those of linear gold(I) were 11 to 38% too small, and those of square-planar gold(III) up to 1.9 mm/s off, most of all where the measured one is near zero."}, "notes": ["Spin–orbit coupling is left out, which can move the gradients at and beside Au. In our tests it moved some heavy elements' by next to nothing, and Bi's in Bi₂Se₃ by over half.", "The line was fitted to shifts from −1.47 to +2.45 mm/s, so one outside that range may be further off."], "structure": {"cell": {"a": 8.928, "b": 17.273, "c": 7.587, "beta": 125.88}, "sites": [["Sr", "8f", 0.241, 0.1891, 0.2463], ["Sr", "8f", 0.2434, 0.0545, 0.7423], ["Pd", "4e", 0, 0.071, 0.25], ["Au", "4e", 0, 0.5725, 0.25]], "relaxed_in": "r²SCAN+rVV10", "starting_structure": "a calculated one from the Alexandria database"}, "values": {"sites": {"Au": {"isomer_shift_mm_per_s": null, "quadrupole_splitting_mm_per_s": 0.64, "Vzz_1e21_V_per_m2": 6.01, "asymmetry": 0.05, "Vzz_axis": "at 43° to its shortest bond (to Sr)"}}}, "ground_state": {"method": "r²SCAN+rVV10", "program": "dft", "energy_above_hull_meV_per_atom": 69, "magnetic_order": "none", "kind_of_order_is_decided_in_this_method": false}, "notes_on_the_results": {"notes": ["The parameters are for atoms at rest. Velocities are for the γ ray of 77.3 keV. The splitting has the sign of eQVzz, for the ground level's tabulated quadrupole moment Q of +547 mb (Stone, IAEA, INDC(NDS)-0833, 2021).", "At Au the isomer shift comes out as +8.76 mm/s.", "At Au, a coarser mesh of k-points changes the quadrupole splitting by 0.04 mm/s.", "By Löwdin's projections in the DFT code, Au's d orbitals hold 9.70 electrons, and dxy + dx²−y² − (dxz + dyz)/2 − dz² is +0.01, with z along the axis of Vzz. These counts move charge from anions to cations, so they compare only between sites with like neighbours, and to about 0.03 electron. A positive imbalance makes Vzz more positive, but uneven p orbitals, which aren't counted, often outweigh it.", "The isomer shift is against a source in Pt, from the density at the nucleus by a straight line that is fitted to the measured shifts of 12 sites. It misses those by nearly a fifth of their range, so the shift isn't given as a value."]}, "run_times": {"this_property": ["r²SCAN+rVV10 single point with electric field gradients (12 atoms, 392 k-points): 2.5 min on 4 vCPUs (Intel Xeon).", "r²SCAN+rVV10 single point with electric field gradients on a coarser k-mesh as a check (12 atoms, 180 k-points): 57 s on 4 vCPUs (Intel Xeon).", "r²SCAN+rVV10 single point (12 atoms, 180 k-points): 26 s on 16 vCPUs (AMD EPYC).", "Together these used 21 vCPU-minutes."]}}